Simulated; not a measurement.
{"formula": "Ta2MnRh9", "space_group": "P4/mmm", "property": "magnetocrystalline anisotropy and orbital moments", "method": {"name": "r²SCAN with spin–orbit coupling, in the projected form, by second variation, summed by tetrahedra", "program": "dft", "known_error": "On 20 ferromagnetic metals in our tests, given their measured structures and orders, it had the measured easy direction for 16 and the anisotropy constant within a factor of two for 10, but another order can reverse its sign. r²SCAN has no unique form for spins that can tilt. On 60 random magnets with small cells, in the DFT code but with smearing, older PAW data and coarser k-meshes, the spin–orbit part in its multicollinear form, which we trust less, differed from the projected form's by a median of 21%, and had the other sign for 6. In the projected form, second variation came within 10% of self-consistent runs for 56 of the 58 of those that had both."}, "notes": ["These values belong to the calculated collinear order, which may well not be the real one, and another order would have others.", "The anisotropy field is 2K/M, the magnetic hardness is √(K/μ₀M²), and the bound on the energy product is for a coercivity as large as that field.", "With so heavy an element, second variation can be a third off a self-consistent result.", "The anisotropy is for 0 K, and includes the dipolar energy. We haven't tested the orbital moments against measurements.", "An element's sites are numbered as they come in the structure.", "The remaining notes are on the crystal's structure and ground state.", "r²SCAN can give a metal moments that are too large, or that the real one lacks, and can choose the wrong order."], "caution": "The crystal's structure or ground state is in some doubt; see the notes after the results.", "values": {"anisotropy_constant_MJ_per_m3": 0.25, "anisotropy_energy_meV_per_magnetic_atom": 0.27, "easy_axis": "c", "direction_is_clear_of_the_k_point_error": true, "anisotropy_field_T": 2.8, "magnetic_hardness_parameter": 2.53, "bound_on_the_energy_product_kJ_per_m3": 10, "spin_magnetisation_T": 0.22, "orbital_moments_μB": {"spins along c": {"Ta": 0.001, "Mn": 0.026, "Rh1": 0.041, "Rh2": 0.002, "Rh3": 0.004, "Rh4": 0.008}, "spins along a": {"Ta": 0.002, "Mn": 0.027, "Rh1": 0.028, "Rh2": 0.001, "Rh3": 0.004, "Rh4": 0.013}}}, "structure": {"cell": {"a": 3.851, "c": 11.512}, "sites": [["Ta", "2g", 0, 0, 0.3293], ["Mn", "1a", 0, 0, 0], ["Rh", "1c", 0.5, 0.5, 0], ["Rh", "2e", 0, 0.5, 0.5], ["Rh", "2h", 0.5, 0.5, 0.3332], ["Rh", "4i", 0, 0.5, 0.1661]], "relaxed_in": "r²SCAN", "starting_structure": "a calculated one from the Alexandria database"}, "ground_state": {"method": "r²SCAN", "program": "dft", "energy_above_hull_meV_per_atom": 4, "magnetic_order": "ferromagnetic", "kind_of_order_is_decided_in_this_method": false}, "notes_on_the_results": {"notes": ["Spin–orbit coupling is added to the collinear state by second variation. In r²SCAN the spin moments within atomic spheres are Mn 3.82, Rh1 −0.14, Rh2 −0.03, Rh3 −0.06, Rh4 −0.03 μB.", "The easy axis is c. Spins at right angles to it, along a, cost 0.266 meV per magnetic atom more, so K = 0.249 MJ/m³, to within about 0.044 from the k-points and how they are summed.", "In meV per magnetic atom, the energy along a less that along c is made of +0.281 from spin–orbit coupling in second variation with smearing, +0.037 from removing the smearing and −0.053 from the dipolar fields between the atoms (without a sample's shape). Half the change in each element's spin–orbit energy is Ta +0.119, Mn +0.071, Rh +0.120. That splits what two elements cause together equally between them, and would add up to the first part if second order were exact.", "Orbital moments are means over a site's atoms, projected on orthogonalised (Löwdin) atomic orbitals, in second variation, and positive where parallel to the atom's spin.", "The dipolar part is summed over the spin density of the run without spin–orbit coupling. It leaves out each atom's field on itself, taking an atom to be all the points that lie nearest to it.", "In its projected form, r²SCAN sees the spin density only along the direction that is being tested, so a tilt of the spins away from that direction has no exchange field.", "The finest k-mesh has 2,304 points. The directions' energies are summed on it by tetrahedra, which have no smearing but converge more slowly with the k-mesh. The density, the spin and orbital moments and the elements' shares have a Gaussian smearing of 0.1 eV. The PAW data and the cutoff, of 528 eV, are the defaults of the DFT code.", "The remaining notes are on the crystal's structure and ground state.", "The magnetic order is undecided, since the lowest states are too close to rank with confidence."]}, "run_times": {"this_property": ["r²SCAN single point (12 atoms, 288 k-points, spin-polarised): 62 s on 4 vCPUs (Intel Xeon).", "NumPy and SciPy, dipolar sum over the spin density: 8 s on 4 vCPUs (Intel Xeon).", "r²SCAN single point with force-theorem magnetic anisotropy, continued from the converged state (12 atoms, 288 k-points, 2,304-point k-mesh for the non-self-consistent bands, spin-polarised): 9.0 min on 4 vCPUs (Intel Xeon).", "Together these used 41 vCPU-minutes."]}}